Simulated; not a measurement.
{"formula": "BaTi2As2O", "space_group": "P4/mmm", "property": "surface energy and work function", "of": {"face": "(1 0 1)", "terminations": ["TiO, with As at 0.92 Å beneath it as cut", "As, with BaTi at 0.85 Å beneath it as cut"]}, "method": {"name": "r²SCAN on a slab", "program": "dft", "known_error": "In our r²SCAN tests on four faces of Fe and Ni, work functions were 0.25 to 1.0 eV too low, and Fe's mean surface energy matched measurement; other magnets' are untested."}, "notes": ["Those differ slightly, which adds to the error of any difference between the runs, and can by itself fail a check.", "The slab was started in the crystal's magnetic order, and no other was tried at the face.", "The surface stress is rough: in our test on one face of a metal, it went from 0.8 to 1.9 N/m with the mesh and the thickness.", "The moments are sizes, for each element's outermost atoms, however deep those lie. Each is within a sphere whose radius is about 0.4 of its atom's shortest bond, so a change in that bond at the face changes the value by that alone.", "The cut breaks 11.7 Ba–As (3.44 to 3.45 Å), 5.9 Ti–As (2.68 to 2.71 Å), 5.9 Ti–Ti (2.82 to 2.89 Å), 2.9 Ba–O (3.70 Å) and 2.9 Ti–O (2.02 Å) bonds per nm², for the two new faces together.", "The slab's two sides differ, so its energy and stress are their means, and any pair of numbers is in the order of the terminations.", "The slab is bare and stoichiometric. A learned potential (PET-OMat) chose its cut and starting positions, from which r²SCAN relaxed it, with its middle held. A reconstruction may have been missed, and no other thickness was tried.", "The remaining notes are on the crystal's structure and ground state.", "r²SCAN can give a metal moments that are too large, or that the real one lacks, and can choose the wrong order."], "caution": "The crystal's structure or ground state is in some doubt; see the notes after the results.", "values": {"mean_surface_energy_J_per_m2": 0.92, "work_function_eV": [2.84, 3.8], "mean_tensile_surface_stress_averaged_over_directions_N_per_m": 1.5, "outer_atoms_move_out_from_slab_middle_A": [{"Ti": -0.05, "O": 0.1}, {"As": -0.08}], "moment_within_spheres_of_topmost_atoms_μB": [{"Ti": 0.69}, {"Ti": 0.19}], "their_moment_within_spheres_in_the_crystal_μB": [{"Ti": 0.44}, {"Ti": 0.44}]}, "structure": {"cell": {"a": 4.043, "c": 7.396}, "sites": [["Ba", "1a", 0, 0, 0], ["Ti", "2e", 0, 0.5, 0.5], ["As", "2h", 0.5, 0.5, 0.2591], ["O", "1b", 0, 0, 0.5]], "relaxed_in": "r²SCAN", "starting_structure": "a calculated one from the Materials Project", "slab": {"atoms": 48, "thickness_A": 14.2, "surface_cell": {"a": 8.09, "b": 9.35, "gamma": 64.4}}}, "ground_state": {"method": "r²SCAN", "program": "dft", "energy_above_hull_meV_per_atom": 0, "magnetic_order": "antiferromagnetic"}, "notes_on_the_results": {"notes": ["The remaining notes are on the crystal's structure and ground state.", "In its magnetic order, a distortion shifts atoms by up to 0.03 Å, which is averaged out in the structure that is given.", "The ground state's bands, in r²SCAN, touch or overlap only slightly, and that functional can close a real gap."]}, "run_times": {"this_property": ["The learned potential PET-OMat, first guess at the structure, which DFT may not use (24 atoms): 11 s on 4 vCPUs (AMD EPYC).", "The learned potential PET-OMat, screening and relaxations of candidate slabs, 3 runs (at most 96 atoms): from 65 s to 3.1 min (both of those: 1 face) on 16 vCPUs, summing to 6.6 min.", "r²SCAN relaxation in a fixed cell, 4 runs (spin-polarised, cell with vacuum): from 51 s (48 atoms, 25 k-points, 4 steps) to 10 min (72 atoms, 15 k-points, 14 steps) on 16 vCPUs (AMD EPYC), summing to 22 min.", "r²SCAN single point, 6 runs (spin-polarised): from 52 s (48 atoms, 49 k-points, cell with vacuum) to 17 min (72 atoms, 28 k-points, cell with vacuum) on 16 vCPUs (AMD EPYC), summing to 29 min.", "r²SCAN single point (24 atoms, 476 k-points, spin-polarised): 45 min on 16 vCPUs (AMD EPYC).", "Together these used 28 vCPU-hours.", "These runs were for 4 cuts of its faces together."]}}